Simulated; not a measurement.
{"formula": "ZrIr", "space_group": "Cmcm", "property": "orbital make-up of the electronic states", "method": {"name": "r²SCAN, with Löwdin's projections of the states", "program": "our DFT code", "known_error": "In our tests on 61 crystals, our DFT code and VASP agreed within 0.05 eV on a centre and 1 point on a share nine times in ten, but another choice of orbitals often changes a share by 10 to 60% of itself, and typically moves a centre by 0.1 eV, or by 0.3 for an early metal's d and 0.7 for a metal's p."}, "notes": ["Our DFT code projects the states on free atoms' orbitals, made orthogonal by Löwdin's method, and our own script averages over energy, so counts and shares are approximate.", "A shell's centre is the mean energy of the middle 80% of its filled states, over all its element's atoms, and its marks are the means around their 10% and 90% points. Its count includes its share of the bonds, so a formally empty shell has one too.", "Energies are from the Fermi level, and states are counted down to −12 eV, or −17 for Zr 4d. A shell may have gaps between its marks, so its centre is a mean and needn't be a level. Weight in a distant band can pull a mark far out, and the centre too.", "Densities of states are of both spins, and are converged to about 5%, except beside narrow peaks and in dips. Those at the Fermi level are averaged over about 0.1 eV, so beside a steep edge they take in its tail.", "The rest of the states lies in shells that aren't named, such as most elements' outer s, or in no orbital, as between the atoms. Most metals' empty p shells aren't projected on, so their neighbours' counts and shares take in part of that weight.", "These states are calculated without spin–orbit coupling, which would split Ir 5d."], "values": {"filled_shells": {"Zr 4d": {"electrons_per_atom": 2.9, "centre_eV": -3.1, "lower_mark_eV": -5.2, "upper_mark_eV": -0.7}, "Ir 5d": {"electrons_per_atom": 8.0, "centre_eV": -3.2, "lower_mark_eV": -4.7, "upper_mark_eV": -1.5}}, "states_at_the_fermi_level_per_eV_per_atom": 0.33, "mean_states_per_eV_per_atom_in_ranges_from_the_fermi_level": {"−1.5 to 0 eV": 0.56, "−0.3 to 0 eV": 0.4, "0 to 0.3 eV": 0.3, "0 to 1.5 eV": 0.72}, "shares_at_the_fermi_level_percent": {"Zr 4d": 39, "Ir 5d": 31, "the rest": 30}, "states_at_the_fermi_level_per_eV_per_atom_of_its_element": {"Zr 4d": 0.26, "Ir 5d": 0.2}}, "structure": {"cell": {"a": 3.412, "b": 19.724, "c": 4.35}, "sites": [["Zr", "4c", 0, 0.0611, 0.25], ["Zr", "4c", 0, 0.8049, 0.25], ["Ir", "4c", 0, 0.4436, 0.25], ["Ir", "4c", 0, 0.6679, 0.25]], "relaxed_in": "r²SCAN", "starting_structure": "a calculated one from the Materials Project"}, "ground_state": {"method": "r²SCAN", "program": "our DFT code", "energy_above_hull_meV_per_atom": 0, "magnetic_order": "none"}, "notes_on_the_results": {"notes": ["Within 1.5 eV of the Fermi level the density of states, per eV and atom and averaged over about 0.1 eV, is highest (1.14) at the upper end of that range. Within 1.5 eV of the Fermi level it is lowest (0.29) at +0.15 eV."]}, "run_times": {"this_property": ["Our DFT code, r²SCAN single point with density of states (8 atoms, 968 k-points, 6,000-point k-mesh for the density of states): 33 s on 16 vCPUs (AMD EPYC)."]}}